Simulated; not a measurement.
{"formula": "FeSi", "space_group": "P2_13", "property": "the optical frequencies, with the atoms that move in each", "method": {"name": "lattice dynamics at Γ, starting from the crystal as relaxed in vdW-DF-cx", "program": "VASP 6.6.1", "run_in": "vdW-DF-cx", "as_run": ["VASP calculated the vibrations at Γ from displacements in vdW-DF-cx, for the relaxed crystal."], "in_general": "The harmonic frequencies at the zone centre of the primitive cell are calculated in the ground state's own method and magnetic order, for a metal or an insulator. They leave out the longitudinal shift, anharmonicity and the rest of the zone, so they can't show that a crystal is stable. Against 15 or more crystals' measurements, r²SCAN's and HSE06's highest frequency was typically 2 or 3% off, more if soft. Our DFT code gives the force constants, or VASP the forces on displaced atoms, from which our own scripts take them. The scripts impose the crystal's symmetry and the acoustic sum rule, and find the modes."}, "notes": ["VASP calculated the vibrations at Γ from displacements in vdW-DF-cx, for the relaxed crystal."], "structure": {"cell": {"a": 4.418}, "sites": [["Fe", "4a", 0.1134, 0.1134, 0.1134], ["Si", "4a", 0.4092, 0.4092, 0.4092]], "relaxed_in": "vdW-DF-cx", "starting_structure": "a calculated one from the Materials Project"}, "values": {"lowest_optical_vibration_at_Γ_in_cm⁻¹": 213, "highest_vibration_at_Γ_without_the_longitudinal_shift_in_cm⁻¹": 477}, "notes_on_the_results": {"notes": ["Optical vibrations at Γ in cm⁻¹, each with the element that has the largest share of its kinetic energy: 213 (×2, 58% Fe), 235 (×3, 67% Fe), 245 (99% Fe), 305 (×3, 68% Fe), 349 (×3, 52% Si), 351 (×2, 58% Si), 373 (×3, 67% Si), 411 (99% Si), 477 (×3, 82% Si). In a polar crystal these are the transverse frequencies.", "Each element's frequency in cm⁻¹, if one of its atoms moved in every primitive cell, all in step, with the other atoms held, as a root mean square over sites and directions: Fe 282 and Si 356. The root mean square of all the frequencies at Γ, with the three acoustic ones as zero, is 321 cm⁻¹."]}, "run_times": {"this_calculation": ["VASP, vdW-DF-cx forces in one displaced cell for Γ phonons, 4 runs (8 atoms, 432 k-points): 3.2 to 3.5 min each on 16 vCPUs, summing to 13 min."]}}